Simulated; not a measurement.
{"formula": "(ClO2)GeF5", "space_group": "C222_1", "property": "phonon spectrum", "method": {"name": "harmonic phonons by finite displacements in r²SCAN+rVV10", "program": "Our DFT code for the forces and phonopy 4.13 for the interpolation, with our own scripts for the force constants and sums", "known_error": "In our tests of r²SCAN, 11 of 136 crystals with a measured structure had an imaginary mode, and in 7 crystals whose lowest mode was at 20i to 73i cm⁻¹, VASP's lay within 9 cm⁻¹ of it."}, "notes": ["The force constants are from frozen waves at 6 distinct wavevectors, on a superlattice that is at least 14 Å across.", "The LO–TO splitting is from Born charges and ε∞ found by perturbation theory in our DFT code with r²SCAN.", "The optical frequencies at Γ are without the shift of the longitudinal modes.", "The zone's boundary is listed only where a wave doubles the cell.", "The dispersion's lines are in the reciprocal axes of the conventional cell, and run from Γ up to the wave that doubles the primitive cell. A point with * is interpolated, which is least sure for the lowest branches, and can make a real mode imaginary. At ζ = 0 the longitudinal modes have their shift for that direction. Only the lowest and the highest modes are listed, and … stands for the rest.", "A negative frequency is an imaginary one.", "Wavevectors q are in the reciprocal axes of the conventional cell. After ≡ comes the shortest equivalent one.", "The remaining notes are on the crystal's structure and ground state.", "The gap of a halide in r²SCAN+rVV10 is typically 25 to 35% too narrow, by our tests."], "caution": "Some of these results are doubtful; see the notes after them.", "values": {"has_imaginary_modes": true, "most_imaginary_frequency_cm-1": -38, "most_imaginary_at": "q = (1, 0, 0) ≡ (0, 1, 0)", "highest_frequency_cm-1": 1370, "optical_frequencies_at_gamma_cm-1": [-17, 28, 35, 54, 73, 79, 80, 81, 86, 87, 88, 92, 92, 99, 104, 104, 106, 108, 115, 120, 122, 127, 128, 135, 135, 137, 143, 143, 158, 160, 165, 167, 167, 172, 172, 176, 183, 187, 187, 193, 203, 204, 207, 209, 218, 227, 232, 235, 246, 248, 253, 262, 269, 276, 280, 293, 299, 302, 306, 319, 323, 330, 331, 338, 339, 340, 342, 349, 351, 370, 372, 397, 402, 441, 493, 500, 515, 520, 522, 523, 529, 533, 539, 541, 551, 560, 563, 565, 578, 650, 652, 658, 668, 711, 715, 716, 716, 1123, 1123, 1130, 1131, 1352, 1352, 1361, 1367], "highest_longitudinal_frequency_at_gamma_cm-1": 1370, "frequencies_at_zone_boundary_cm-1": {"q = (1, 0, 0) ≡ (0, 1, 0)": [-38, 30, 37, 46, 51, 55, 58, 67, 72, 72, 73, 77, 86, 87, 88, 98, 98, 100, 102, 104, 107, 110, 115, 120, 129, 134, 139, 140, 140, 146, 148, 154, 160, 165, 167, 170, 170, 175, 176, 179, 182, 190, 195, 201, 203, 209, 212, 218, 223, 234, 235, 240, 250, 256, 263, 274, 283, 290, 298, 302, 310, 313, 318, 321, 330, 332, 337, 340, 340, 341, 351, 352, 374, 384, 397, 402, 443, 490, 491, 515, 518, 523, 524, 525, 535, 541, 549, 550, 563, 570, 584, 594, 648, 653, 656, 668, 710, 716, 719, 720, 1123, 1124, 1132, 1132, 1351, 1354, 1362, 1365], "q = (1, 0, 1/2) ≡ (0, 1, 1/2)": [15, 15, 39, 39, 44, 44, 65, 65, 72, 72, 78, 78, 90, 90, 94, 94, 100, 100, 110, 110, 113, 113, 125, 125, 132, 132, 137, 137, 145, 145, 153, 153, 158, 158, 165, 165, 169, 169, 180, 180, 187, 187, 199, 199, 213, 213, 217, 217, 231, 231, 237, 237, 253, 253, 263, 263, 282, 282, 296, 296, 309, 309, 321, 321, 335, 335, 340, 340, 346, 346, 348, 348, 374, 374, 401, 401, 460, 460, 511, 511, 523, 523, 524, 524, 537, 537, 543, 543, 571, 571, 590, 590, 649, 649, 664, 664, 715, 715, 717, 717, 1123, 1123, 1131, 1131, 1355, 1355, 1363, 1363], "q = (1/2, 1/2, 0)": [18, 34, 42, 46, 48, 58, 60, 65, 67, 75, 77, 87, 90, 90, 95, 98, 100, 101, 106, 110, 110, 114, 120, 120, 128, 130, 136, 142, 142, 143, 151, 152, 154, 161, 162, 170, 173, 174, 177, 179, 190, 192, 203, 203, 211, 220, 222, 224, 228, 230, 236, 237, 251, 253, 260, 272, 279, 283, 289, 296, 298, 306, 318, 323, 329, 338, 339, 342, 343, 344, 352, 352, 370, 381, 403, 403, 444, 488, 498, 518, 524, 524, 527, 527, 533, 534, 548, 548, 569, 570, 574, 575, 650, 652, 657, 668, 711, 713, 717, 733, 1123, 1123, 1131, 1131, 1352, 1354, 1362, 1367], "q = (0, 0, 1/2)": [29, 29, 39, 39, 44, 44, 68, 68, 71, 71, 81, 81, 86, 86, 94, 94, 100, 100, 109, 109, 115, 115, 124, 124, 134, 134, 136, 136, 142, 142, 154, 154, 157, 157, 162, 162, 175, 175, 180, 180, 191, 191, 198, 198, 212, 212, 216, 216, 236, 236, 239, 239, 258, 258, 272, 272, 276, 276, 296, 296, 308, 308, 321, 321, 333, 333, 338, 338, 346, 346, 352, 352, 368, 368, 400, 400, 461, 461, 512, 512, 520, 520, 525, 525, 541, 541, 558, 558, 561, 561, 583, 583, 650, 650, 664, 664, 715, 715, 717, 717, 1123, 1123, 1131, 1131, 1355, 1355, 1366, 1366], "q = (1/2, 1/2, 1/2)": [43, 43, 49, 49, 56, 56, 64, 64, 68, 68, 80, 80, 87, 87, 95, 95, 102, 102, 108, 108, 117, 117, 122, 122, 125, 125, 130, 130, 139, 139, 146, 146, 154, 154, 166, 166, 175, 175, 178, 178, 195, 195, 203, 203, 211, 211, 218, 218, 228, 228, 232, 232, 258, 258, 268, 268, 285, 285, 296, 296, 304, 304, 322, 322, 333, 333, 342, 342, 345, 345, 352, 352, 371, 371, 401, 401, 462, 462, 507, 507, 524, 524, 526, 526, 538, 538, 548, 548, 569, 569, 577, 577, 650, 650, 664, 664, 711, 711, 724, 724, 1123, 1123, 1131, 1131, 1355, 1355, 1364, 1364]}, "dispersion_cm-1": {"(ζ, 0, 0)": {"ζ = 0": [-17, 0, 0, 0, 35, 52, 54, 73, 79, 80, 86, 87, 88, 88, 92, 93, 99, "…", 1131, 1352, 1353, 1361, 1370], "ζ = 1/2*": [-9, 39, 45, 48, 52, 56, 60, 63, 72, 75, 76, 82, 85, 89, 97, "…", 1131, 1352, 1353, 1362, 1367], "ζ = 1": [-38, 30, 37, 46, 51, 55, 58, 67, 72, 72, 73, 77, 86, 87, 87, "…", 1132, 1351, 1354, 1362, 1365]}, "(0, ζ, 0)": {"ζ = 0": [-17, 0, 0, 0, 28, 35, 54, 76, 79, 80, 81, 86, 88, 90, 92, 93, 99, "…", 1132, 1352, 1352, 1361, 1367], "ζ = 1/2*": [-31, -7, 27, 33, 40, 44, 59, 72, 74, 76, 79, 81, 85, 89, 92, "…", 1132, 1351, 1353, 1362, 1366], "ζ = 1": [-38, 30, 37, 46, 51, 55, 58, 67, 72, 72, 73, 77, 86, 87, 87, "…", 1132, 1351, 1354, 1362, 1365]}, "(0, 0, ζ)": {"ζ = 0": [0, 0, 0, 26, 28, 45, 56, 73, 79, 80, 81, 86, 87, 91, 93, 94, 99, "…", 1131, 1352, 1357, 1366, 1367], "ζ = 1/4*": [17, 22, 30, 34, 37, 43, 55, 72, 78, 79, 80, 82, 83, 93, 93, "…", 1131, 1353, 1357, 1366, 1367], "ζ = 1/2": [29, 29, 39, 39, 44, 44, 68, 68, 71, 71, 81, 81, 86, 86, 94, 94, 100, 100, 109, 109, 115, 115, 124, 124, 134, 134, 136, 136, 142, 142, "…", 717, 717, 1123, 1123, 1131, 1131, 1355, 1355, 1366, 1366]}}, "density_of_states": {"bin_width_cm-1": 100, "percent_of_modes": [15, 24, 16, 13, 4, 13, 4, 4, 0, 0, 0, 4, 0, 4], "percent_imaginary": 0.2}, "mean_frequency_cm-1": null, "zero_point_energy_meV_per_atom": null, "vibrational_entropy_J_per_K_mol_atoms": null, "isochoric_heat_capacity_J_per_K_mol_atoms": null}, "structure": {"cell": {"a": 7.408, "b": 14.515, "c": 8.811}, "sites": [["Ge", "8c", 0.1153, 0.1155, 0.433], ["Cl", "4b", 0, 0.3879, 0.25], ["Cl", "4b", 0, 0.725, 0.25], ["O", "8c", 0.0693, 0.3244, 0.6249], ["O", "8c", 0.0928, 0.4369, 0.3643], ["F", "4a", 0.9755, 0, 0], ["F", "4b", 0, 0.0805, 0.25], ["F", "8c", 0.087, 0.1622, 0.0026], ["F", "8c", 0.1844, 0.2213, 0.3472], ["F", "8c", 0.1952, 0.4429, 0.8667], ["F", "8c", 0.2211, 0.1394, 0.6131]], "relaxed_in": "r²SCAN+rVV10", "starting_structure": "a calculated one from the Materials Project"}, "ground_state": {"method": "r²SCAN+rVV10", "program": "our DFT code", "energy_above_hull_meV_per_atom": 0, "magnetic_order": "none"}, "notes_on_the_results": {"notes": ["There are imaginary modes at 2 of the 6 wavevectors that were calculated. The lowest calculated mode is 38i cm⁻¹ at the zone-boundary point q = (1, 0, 0) ≡ (0, 1, 0). It has 58% of its kinetic energy on F and 32% on Cl. So the crystal would distort at 0 K, unless zero-point motion prevents it. Heat can make such a structure stable, which harmonic phonons can't show.", "The sums over the modes don't count as values, since they need every mode to be real. With every imaginary mode, which is 0.2% of all, taken as a real one of the same size, the sums over the zone give a mean frequency of 358 cm⁻¹, a zero-point energy of 66.6 meV per atom, and at 298 K an entropy of 24.2 and a heat capacity of 19.2 J/(K·mol of atoms). The lowest gap in the spectrum runs from 358 to 368 cm⁻¹."]}, "run_times": {"this_property": ["Our DFT code, r²SCAN+rVV10 single point, 250 runs: from 14 s (36 atoms, 64 k-points) to 2.2 min (72 atoms, 32 k-points) on 16 vCPUs, summing to 4.5 h.", "Our DFT code, r²SCAN DFPT permittivity and Born charges with their ground state (36 atoms, 36 k-points, further k-points of its own for the field's response): 82 s on 16 vCPUs (Intel Xeon).", "phonopy, phonon spectrum and thermal properties from given force constants (36 atoms): 11 s on 4 vCPUs (AMD EPYC).", "phonopy, phonon density of states from given force constants (36 atoms): 4 s on 4 vCPUs (AMD EPYC).", "phonopy, phonon dispersion from given force constants (36 atoms): 2 s on 4 vCPUs (AMD EPYC).", "Together these used 72 vCPU-hours."]}}